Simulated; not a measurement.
{"formula": "V3Ru4Zn", "space_group": "Pmmm", "property": "relaxed structure and formation energy", "method": {"name": "r²SCAN", "program": "dft", "known_error": "On magnetic metals in our tests, it missed measured formation enthalpies by 0.08 eV per atom and volumes by 2% on average. Its competing phases and elements may have used any of our builds. Put on one zero, their energies agreed within 0.13 meV per atom in nine of ten, but about one magnetic run in fifty ended in another state."}, "notes": ["A learned potential took the relaxation's first steps, and DFT finished it. No distortion of lower symmetry was looked for, except any that an order of spins or orbitals brings, so the crystal may be unstable against one.", "The hull is built from a list of measured and predicted phases of these elements, in the same method. Most of those were relaxed by a learned potential and then loosely by DFT, which in a few left the potential's cell as it was.", "In our tests the cohesive energies of 22 transition metals missed by 0.4 eV per atom on average, and a compound carries its elements' errors in proportion.", "The states at the Fermi level are averaged over about 0.1 eV.", "A label such as V1 counts that element's sites, in the structure's order.", "The formation energy is relative to bcc V, hcp Ru and hcp Zn."], "caution": "Some of these results are doubtful; see the notes after them.", "structure": {"cell": {"a": 2.998, "b": 4.229, "c": 8.402}, "sites": [["V", "1a", 0, 0, 0], ["V", "2r", 0, 0.5, 0.259], ["Ru", "1f", 0.5, 0.5, 0], ["Ru", "1h", 0.5, 0.5, 0.5], ["Ru", "2s", 0.5, 0, 0.2403], ["Zn", "1c", 0, 0, 0.5]], "relaxed_in": "r²SCAN", "before_relaxation": {"source": "a calculated one from the Alexandria database", "space_group": "Pmmm", "cell": {"a": 3.019, "b": 4.256, "c": 8.484}, "sites": [["V", "1a", 0, 0, 0], ["V", "2r", 0, 0.5, 0.2574], ["Ru", "1f", 0.5, 0.5, 0], ["Ru", "1h", 0.5, 0.5, 0.5], ["Ru", "2s", 0.5, 0, 0.2414], ["Zn", "1c", 0, 0, 0.5]]}}, "values": {"formation_energy_eV_per_atom": -0.331, "energy_above_hull_meV_per_atom": 45, "cohesive_energy_eV_per_atom": 5.41, "band_gap_eV": 0.0, "states_at_fermi_level_per_eV_per_atom": 0.61, "unenhanced_sommerfeld_coefficient_mJ_per_K2_per_mol_of_atoms": 1.45, "density_g_per_cm3": 9.7, "volume_Å3_per_atom": 13.31, "magnetic_order": "ferromagnetic", "kind_of_order_is_decided_in_this_method": false, "net_moment_μB_per_formula_unit": 0.45, "dimensions_of_bonding": 3, "is_polar": false, "nearest_neighbours_Å": {"V–Ru": 2.51, "Ru–Zn": 2.59}, "neighbours": {"V1": "8 Ru (4 at 2.51 and 4 at 2.59 Å) and 6 V (2 at 3.00 and 4 at 3.03 Å)", "V2": "8 Ru (2 at 2.52, 4 at 2.60 and 2 at 2.64 Å), 2 Zn at 2.93 Å and 4 V (2 at 3.00 and 2 at 3.03 Å)", "Ru1": "8 V (4 at 2.59 and 4 at 2.64 Å) and 6 Ru (4 at 2.92 and 2 at 3.00 Å)", "Ru2": "4 V at 2.52 Å, 4 Zn at 2.59 Å and 6 Ru (2 at 3.00 and 4 at 3.04 Å)", "Ru3": "6 V (2 at 2.51 and 4 at 2.60 Å), 2 Zn at 2.65 Å and 6 Ru (2 at 2.92, 2 at 3.00 and 2 at 3.04 Å)", "Zn": "8 Ru (4 at 2.59 and 4 at 2.65 Å), 4 V at 2.93 Å and 2 Zn at 3.00 Å"}, "lowest_mixture_of_other_formulas": [{"formula": "V2Ru3Zn", "space_group": "P4/mmm", "share_of_atoms": 0.75, "formation_energy_eV_per_atom": -0.37, "structure_is_from": "OQMD"}, {"formula": "V5Ru3", "space_group": "Cmmm", "share_of_atoms": 0.125, "formation_energy_eV_per_atom": -0.367, "structure_is_from": "Alexandria"}, {"formula": "V3Ru5", "space_group": "Pbam", "share_of_atoms": 0.125, "formation_energy_eV_per_atom": -0.29, "structure_is_by_analogy": true}], "energy_above_that_mixture_meV_per_atom": 29}, "notes_on_the_results": {"notes": ["The crystal lies 45 meV per atom above another structure of this formula, one built by analogy with a form of V₃Ru₄Si, in space group R-3m. That structure has a formation energy of −0.376 eV per atom and 13.3 Å³ per atom, and is listed with 8 atoms in its primitive cell. On its own mesh of k-points, that structure's gap is zero in r²SCAN.", "The magnetic order is undecided, since the lowest states are too close to rank with confidence. DFT often gives a metal weak moments that the real one lacks, so this one's may not be real."]}, "run_times": {"relaxation_and_ground_state": ["The learned potential PET-OMat, first guess at the structure, which DFT may not use (8 atoms): 7 s on 4 vCPUs (AMD EPYC).", "r²SCAN single point, 8 runs (8 atoms): from 12 s (288 k-points, light settings) to 35 s (288 k-points, spin-polarised, light settings) on 4 vCPUs (Intel Xeon), summing to 3.0 min.", "r²SCAN single point, 11 runs (spin-polarised): from 5 s (16 atoms, 144 k-points, light settings) to 26 s (16 atoms, 168 k-points, light settings) on 16 vCPUs, summing to 2.7 min.", "r²SCAN relaxation (8 atoms, 378 k-points, spin-polarised, 5 steps): 24 s on 16 vCPUs (Intel Xeon).", "r²SCAN single point, 4 runs (16 atoms, spin-polarised, light settings): from 14 s (192 k-points) to 66 s (168 k-points) on 16 vCPUs, summing to 3.2 min.", "r²SCAN single point with band energies (8 atoms, 840 k-points, bands at 366 k-points, spin-polarised): 43 s on 16 vCPUs (Intel Xeon).", "Together these used 2.1 vCPU-hours."]}}